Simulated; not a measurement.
{"material": "Pd(001) on Mg-ended KMgF₃(001) (cubic perovskite structure)", "family": "metal films on oxides and halides", "design": {"metal": "Pd(001)", "substrate": "KMgF3(001):Mg"}, "interface": "Pd(001) on Mg-ended KMgF₃(001) (cubic perovskite structure)", "metal_structure": "fcc", "model": "A clean film on a clean face, at 0 K. It is strained to a common cell with at least six of its atoms to a layer, and never to a smaller one or a multiple of that, even where the two lattices match, so it usually meets the face at many different sites. The work of adhesion is the work to part them, or twice the metal's surface energy if that is less. The contact angle follows from it by the Young–Dupré equation.", "method": "r²SCAN+rVV10 with PAW at 450 eV, in the DFT code. The learned potential PET-MAD searched for the face's reconstruction and the film's placing, and DFT relaxed the lowest that it found, with the ceramic's lower half held and the film's outer layers rigid. There is no dipole correction. Each material's crystal and surface energy, and an insulator's band edges, were calculated once beforehand, and aren't among this design's timed runs.", "check_against_measurements": {"summary": "The work of adhesion was compared with published wetting, mostly read at second hand (Harding 1970, Ogino 1973, Li 1992, Gladkikh 2015, and others). Nearly all is of liquid drops, whose works were divided by 0.78, the median ratio of the liquids' measured tensions to the calculated surface energies. On 46 pairs, changes were 0.73 J/m² off, against 0.84 for predicting none, but changes of substrate alone were no better than predicting none, and Fe, Co and Ni on silica came out about 1 J/m² too low. So the least change is supported only for a change of metal. A single contact angle, fitted to all pairs, does better, at 0.60. Pairs that reacted in the laboratory were left out, though some are allowed here, such as Ti on MgO. The angle was not scored, and the height and the barrier are unchecked. Three pairs that were found later, on Y₂O₃ and BaTiO₃, were missed by 0.4 to 0.6 J/m², and leave those figures nearly as they are. Only 16 of the listed crystals were compared, so the rest are unchecked, as are films of Sb, Bi and compounds.", "properties": {"work of adhesion": {"bar": "missed, with an error in a change of 0.73 J/m² where at most 0.45 was allowed, and 73% of signs right where 80% were needed", "least_change_taken_as_resolved": "0.8 J/m²"}}, "failed": {"a work of adhesion's change between two substrates": "an error in a change of 0.68 J/m², against a bar of 0.45 and 0.60 for predicting no change"}}, "warnings": ["This face's ending names its highest atoms, or an ionic crystal's highest cation, which needn't make up its whole outer plane."], "work_of_adhesion_J_per_m2": 0.63, "work_to_part_J_per_m2": 0.63, "work_to_part_before_sides_relax_J_per_m2": 0.66, "work_to_part_by_PET_MAD_J_per_m2": 0.3, "given_back_as_sides_relax_J_per_m2": {"film": 0.01, "ceramic": 0.02}, "contact_angle_degrees": 134, "metal_surface_energy_J_per_m2": 2.1, "ceramic_surface_energy_mean_of_both_faces_J_per_m2": 0.71, "first_layer_above_highest_ceramic_atom_angstrom": 2.55, "first_layer_to_nearest_ceramic_atom": {"Pd–K": {"least_angstrom": 4.64, "mean_angstrom": 4.88, "film_atoms": 10, "film_atoms_near_the_least": 6, "near_means_within_angstrom": 0.35}, "Pd–F": {"least_angstrom": 2.49, "mean_angstrom": 2.84, "film_atoms": 10, "film_atoms_near_the_least": 4, "near_means_within_angstrom": 0.35}, "Pd–Mg": {"least_angstrom": 2.86, "mean_angstrom": 3.13, "film_atoms": 10, "film_atoms_near_the_least": 4, "near_means_within_angstrom": 0.35}}, "in_the_top_angstrom_of_a_cell_of_the_bare_face": "2 F and 1 Mg", "area_angstrom2": 78.5, "film_principal_strains": [0.0181, 0.0181], "angle_as_laid_between_film_shortest_in_plane_bond_and_face_shortest_repeat_degrees": 8.1, "k_mesh": [3, 3, 1], "electron_barrier_with_HSE06_edges_eV": 4.98, "ceramic_HSE06_gap_on_its_mesh_eV": 9.72, "barrier_range_over_the_middle_atoms_eV": 0.14, "barrier_definition": "The bulk's HSE06 conduction edge, lined up on the electrostatic potential at the slab's middle atoms, less the slab's r²SCAN+rVV10 Fermi level. The range is the span of those atoms' line-ups. That span is between single sites of a thin, relaxed slab, and isn't the mean's error. In 173 test designs the innermost atoms alone moved the mean by at most about 0.25 eV.", "bulk_HSE06_and_r2SCAN_edges_seconds_on_16_CPUs": 21, "crystals": ["KMgF₃ is indexed in Pm-3m, with a = 3.962 Å, as DFT relaxed it. It started from the Crystallography Open Database's entry 9006966, which PET-MAD relaxed first."], "structure_relaxed_by_PET_MAD": {"cell_angstrom": [[3.962, 7.924, 0.0], [-7.924, 3.962, 0.0], [0.0, 0.0, 29.362]], "elements": ["K", "K", "K", "K", "K", "F", "F", "F", "F", "F", "Mg", "Mg", "Mg", "Mg", "Mg", "F", "F", "F", "F", "F", "F", "F", "F", "F", "F", "K", "K", "K", "K", "K", "F", "F", "F", "F", "F", "Mg", "Mg", "Mg", "Mg", "Mg", "F", "F", "F", "F", "F", "F", "F", "F", "F", "F", "K", "K", "K", "K", "K", "F", "F", "F", "F", "F", "Mg", "Mg", "Mg", "Mg", "Mg", "F", "F", "F", "F", "F", "F", "F", "F", "F", "F", "Pd", "Pd", "Pd", "Pd", "Pd", "Pd", "Pd", "Pd", "Pd", "Pd", "Pd", "Pd", "Pd", "Pd", "Pd", "Pd", "Pd", "Pd", "Pd", "Pd", "Pd", "Pd", "Pd", "Pd", "Pd", "Pd", "Pd", "Pd", "Pd", "Pd", "Pd", "Pd", "Pd", "Pd", "Pd", "Pd", "Pd", "Pd", "Pd", "Pd"], "positions_angstrom": [[-3.962, 3.962, 5.567], [-3.962, 7.924, 5.567], [-7.924, 3.962, 5.567], [0.0, 3.962, 5.567], [0.0, 7.924, 5.567], [-1.981, 5.943, 5.5], [-1.981, 9.905, 5.5], [-5.943, 5.943, 5.5], [1.981, 5.943, 5.5], [-1.981, 1.981, 5.5], [-1.981, 5.943, 7.466], [-1.981, 9.906, 7.466], [-5.943, 5.943, 7.466], [1.981, 5.943, 7.466], [-1.981, 1.981, 7.466], [-3.962, 5.943, 7.494], [-3.962, 9.905, 7.494], [0.0, 1.981, 7.494], [0.0, 5.943, 7.494], [-3.962, 1.981, 7.494], [-1.981, 3.962, 7.494], [-1.981, 7.924, 7.494], [-5.943, 3.962, 7.494], [1.981, 3.962, 7.494], [1.981, 7.924, 7.494], [-3.962, 3.962, 9.465], [-3.962, 7.924, 9.465], [0.0, 0.0, 9.465], [0.0, 3.962, 9.465], [0.0, 7.924, 9.465], [-1.981, 5.943, 9.465], [-1.981, 9.905, 9.465], [-5.943, 5.943, 9.465], [1.981, 5.943, 9.465], [-1.981, 1.981, 9.465], [-1.982, 5.945, 11.45], [-1.98, 9.907, 11.452], [-5.939, 5.943, 11.451], [1.984, 5.947, 11.451], [-1.981, 1.981, 11.45], [-3.961, 5.944, 11.454], [-3.959, 9.905, 11.463], [0.002, 1.982, 11.471], [0.0, 5.944, 11.469], [-3.963, 1.983, 11.463], [-1.981, 3.962, 11.469], [-1.98, 7.927, 11.467], [-5.944, 3.961, 11.462], [1.982, 3.964, 11.473], [1.982, 7.926, 11.456], [-3.958, 3.962, 13.47], [-3.958, 7.926, 13.473], [-7.92, 3.964, 13.472], [0.005, 3.962, 13.468], [0.002, 7.926, 13.47], [-2.01, 5.956, 13.446], [-1.981, 9.916, 13.456], [-5.911, 5.918, 13.448], [2.003, 5.977, 13.447], [-1.999, 1.957, 13.446], [-1.96, 5.947, 15.395], [-1.976, 9.905, 15.406], [-5.956, 5.946, 15.397], [1.984, 5.93, 15.395], [-1.979, 2.0, 15.394], [-3.958, 5.945, 15.568], [-3.954, 9.89, 15.505], [-0.006, 1.975, 15.412], [0.012, 5.954, 15.41], [-3.961, 1.996, 15.494], [-1.987, 3.972, 15.428], [-1.967, 7.929, 15.48], [-5.96, 3.96, 15.518], [1.993, 3.955, 15.401], [1.986, 7.928, 15.562], [2.819, 13.599, 18.19], [2.43, 10.836, 18.174], [2.029, 8.058, 18.06], [5.58, 13.213, 18.205], [0.047, 14.011, 18.059], [-0.333, 11.223, 18.092], [-0.758, 8.435, 18.091], [5.199, 10.448, 18.19], [-3.115, 11.651, 18.087], [0.418, 16.794, 18.09], [4.408, 14.822, 20.031], [3.998, 12.02, 20.068], [3.594, 9.229, 20.021], [3.23, 6.486, 20.01], [1.616, 15.21, 20.004], [1.207, 12.429, 20.023], [0.82, 9.64, 20.004], [-1.124, 15.577, 20.03], [-1.537, 12.8, 20.009], [-1.939, 10.042, 19.994], [2.813, 13.608, 21.916], [2.417, 10.835, 21.916], [2.021, 8.061, 21.916], [5.586, 13.212, 21.916], [0.039, 14.005, 21.916], [-0.357, 11.231, 21.916], [-0.753, 8.458, 21.916], [5.19, 10.439, 21.916], [-3.13, 11.627, 21.916], [0.436, 16.778, 21.916], [4.398, 14.797, 23.862], [4.002, 12.024, 23.862], [3.605, 9.25, 23.862], [3.209, 6.477, 23.862], [1.624, 15.193, 23.862], [1.228, 12.42, 23.862], [0.832, 9.646, 23.862], [-1.149, 15.59, 23.862], [-1.546, 12.816, 23.862], [-1.942, 10.042, 23.862]]}, "structure_relaxed_by_DFT": {"cell_angstrom": [[3.962, 7.924, 0.0], [-7.924, 3.962, 0.0], [0.0, 0.0, 29.362]], "elements": ["K", "K", "K", "K", "K", "F", "F", "F", "F", "F", "Mg", "Mg", "Mg", "Mg", "Mg", "F", "F", "F", "F", "F", "F", "F", "F", "F", "F", "K", "K", "K", "K", "K", "F", "F", "F", "F", "F", "Mg", "Mg", "Mg", "Mg", "Mg", "F", "F", "F", "F", "F", "F", "F", "F", "F", "F", "K", "K", "K", "K", "K", "F", "F", "F", "F", "F", "Mg", "Mg", "Mg", "Mg", "Mg", "F", "F", "F", "F", "F", "F", "F", "F", "F", "F", "Pd", "Pd", "Pd", "Pd", "Pd", "Pd", "Pd", "Pd", "Pd", "Pd", "Pd", "Pd", "Pd", "Pd", "Pd", "Pd", "Pd", "Pd", "Pd", "Pd", "Pd", "Pd", "Pd", "Pd", "Pd", "Pd", "Pd", "Pd", "Pd", "Pd", "Pd", "Pd", "Pd", "Pd", "Pd", "Pd", "Pd", "Pd", "Pd", "Pd"], "positions_angstrom": [[-3.962, 3.962, 5.567], [-3.962, 7.924, 5.567], [-7.924, 3.962, 5.567], [0.0, 3.962, 5.567], [0.0, 7.924, 5.567], [-1.981, 5.943, 5.5], [-1.981, 9.905, 5.5], [-5.943, 5.943, 5.5], [1.981, 5.943, 5.5], [-1.981, 1.981, 5.5], [-1.981, 5.943, 7.466], [-1.981, 9.906, 7.466], [-5.943, 5.943, 7.466], [1.981, 5.943, 7.466], [-1.981, 1.981, 7.466], [-3.962, 5.943, 7.494], [-3.962, 9.905, 7.494], [0.0, 1.981, 7.494], [0.0, 5.943, 7.494], [-3.962, 1.981, 7.494], [-1.981, 3.962, 7.494], [-1.981, 7.924, 7.494], [-5.943, 3.962, 7.494], [1.981, 3.962, 7.494], [1.981, 7.924, 7.494], [-3.962, 3.962, 9.465], [-3.962, 7.924, 9.465], [0.0, 0.0, 9.465], [0.0, 3.962, 9.465], [0.0, 7.924, 9.465], [-1.981, 5.943, 9.465], [-1.981, 9.905, 9.465], [-5.943, 5.943, 9.465], [1.981, 5.943, 9.465], [-1.981, 1.981, 9.465], [-1.983, 5.943, 11.45], [-1.981, 9.906, 11.449], [-5.94, 5.941, 11.451], [1.982, 5.946, 11.451], [-1.982, 1.978, 11.45], [-3.962, 5.943, 11.458], [-3.961, 9.903, 11.468], [0.002, 1.982, 11.482], [-0.001, 5.942, 11.481], [-3.963, 1.982, 11.469], [-1.98, 3.96, 11.478], [-1.979, 7.925, 11.472], [-5.944, 3.961, 11.465], [1.98, 3.963, 11.483], [1.982, 7.924, 11.458], [-3.959, 3.957, 13.475], [-3.962, 7.927, 13.476], [-7.921, 3.963, 13.476], [0.001, 3.961, 13.48], [-0.004, 7.922, 13.476], [-2.015, 5.952, 13.449], [-1.982, 9.915, 13.453], [-5.908, 5.914, 13.451], [2.002, 5.979, 13.45], [-2.0, 1.951, 13.45], [-1.969, 5.944, 15.402], [-1.979, 9.902, 15.41], [-5.955, 5.942, 15.405], [1.982, 5.929, 15.404], [-1.981, 1.991, 15.404], [-3.962, 5.943, 15.54], [-3.956, 9.89, 15.487], [-0.004, 1.975, 15.417], [0.004, 5.947, 15.42], [-3.966, 1.99, 15.481], [-1.985, 3.964, 15.435], [-1.969, 7.928, 15.463], [-5.956, 3.956, 15.503], [1.986, 3.955, 15.409], [1.985, 7.924, 15.539], [2.82, 13.605, 18.148], [2.421, 10.841, 18.128], [2.014, 8.058, 18.027], [5.582, 13.208, 18.168], [0.039, 14.004, 18.025], [-0.346, 11.218, 18.058], [-0.768, 8.445, 18.06], [5.187, 10.446, 18.144], [-3.124, 11.641, 18.052], [0.42, 16.787, 18.056], [4.408, 14.823, 19.978], [3.996, 12.019, 20.008], [3.592, 9.229, 19.965], [3.226, 6.489, 19.96], [1.613, 15.204, 19.957], [1.205, 12.429, 19.969], [0.824, 9.639, 19.954], [-1.124, 15.573, 19.975], [-1.538, 12.803, 19.956], [-1.942, 10.042, 19.952], [2.814, 13.608, 21.837], [2.418, 10.835, 21.837], [2.021, 8.061, 21.837], [5.587, 13.212, 21.837], [0.04, 14.004, 21.837], [-0.356, 11.231, 21.837], [-0.752, 8.458, 21.837], [5.191, 10.438, 21.837], [-3.13, 11.627, 21.837], [0.436, 16.778, 21.837], [4.398, 14.797, 23.783], [4.002, 12.023, 23.783], [3.606, 9.25, 23.783], [3.21, 6.476, 23.783], [1.625, 15.193, 23.783], [1.229, 12.42, 23.783], [0.833, 9.646, 23.783], [-1.148, 15.589, 23.783], [-1.545, 12.816, 23.783], [-1.941, 10.042, 23.783]]}, "run_times": ["search of a film's placings with PET-MAD (115 atoms): 51 s on 16 vCPUs (Intel Xeon).", "r²SCAN+rVV10 relaxation of a slab, 5 runs (40 to 115 atoms): 26 to 483 s each on 16 vCPUs (AMD EPYC, Intel Xeon).", "r²SCAN+rVV10 levels of a slab (115 atoms): 130 s on 16 vCPUs (Intel Xeon)."]}